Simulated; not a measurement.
{"formula": "Se", "space_group": "Cc", "property": "spin–orbit splittings at the band edges", "method": {"name": "r²SCAN with spin–orbit coupling", "program": "dft", "known_error": "In our tests on 11 semiconductors with no atom heavier than tellurium, r²SCAN's split-off energies were typically 5% under the measured ones (in Carrier and Wei, arXiv:cond-mat/0403409), while its gaps are usually too narrow, and its spin splittings have had only one test against measurement (Sakano et al., arXiv:1205.3005)."}, "notes": ["The bands, and so the gap, were made self-consistent with spin–orbit coupling, with no atom moved.", "Coordinates of k are in the reciprocal axes of the conventional cell."], "caution": "The crystal's structure or ground state is in some doubt; see the notes after the results.", "values": {"r²SCAN_gap_without_the_coupling_eV": 0.92, "r²SCAN_gap_with_the_coupling_eV": 0.83, "valence_top_at": "near k = (1, 0.11, 0)", "conduction_bottom_at": "near k = (0, 0.28, 0)", "valence_spin_splitting_meV": 68, "valence_spin_splitting_coefficient_α_eV_Å": 0.46, "conduction_spin_splitting_meV": 75}, "measured": ["Measured on Se (P3121): band gap 1.74 eV.", "Measured on Se (hexagonal tellurium structure): band gap 1.8 eV (298 K)."], "structure": {"cell": {"a": 11.924, "b": 7.028, "c": 8.568, "beta": 125.31}, "sites": [["Se", "4a", 0, 0.0793, 0], ["Se", "4a", 0.1255, 0.4354, 0.6866], ["Se", "4a", 0.142, 0.1721, 0.4908], ["Se", "4a", 0.329, 0.3931, 0.9789], ["Se", "4a", 0.3531, 0.0551, 0.6852]], "relaxed_in": "r²SCAN+rVV10", "starting_structure": "a calculated one from the Alexandria database"}, "ground_state": {"method": "r²SCAN+rVV10", "program": "dft", "energy_above_hull_meV_per_atom": 138, "magnetic_order": "none"}, "notes_on_the_results": {"notes": ["Without the coupling, neither edge is a threefold level that lies clear of the other bands, so no split-off energy is given.", "Spins at the valence edge: the band's two branches lie 68 meV apart. The edge lies 0.099 Å⁻¹ from the zone-boundary point k = (1, 0, 0), where time reversal makes them meet, and 27 meV higher than the band there. Near that point they part by 2αk, with a linear coefficient α of 0.46 eV Å along [0 1 0], 0.07 roughly along [1 0 −3], and next to nothing at right angles to both. The spins keep mostly to one axis, roughly along [1 0 0]. Their component along it makes up 98% of their squared length, with each direction of k weighted by its splitting squared. Rashba's pattern makes up 59% of the spins' squared length, with the same weights.", "Spins at the conduction edge: the band's two branches lie 75 meV apart, with their spins along [3 0 2]. The edge is a valley away from the k-points at which time reversal makes them meet, so it has no linear coefficient. Of such points the band comes nearest to the edge at the zone-boundary point k = (0.5, 0.5, −0.5), 276 meV higher, near which its branches part by 2αk, with α of 0.41 eV Å roughly along [1 −1 1], 0.14 roughly along [1 2 −3], and next to nothing at right angles to both.", "The remaining notes are on the crystal's structure and ground state.", "Another structure of this formula, a measured one (COD 9008579) in space group P3_221, lies 138 meV per atom below the crystal.", "At its size, the gap in r²SCAN+rVV10 is typically 20 to 40% too narrow, by our tests, and can be under half the real one."]}, "run_times": {"this_property": ["r²SCAN single point, 2 runs (10 atoms): 10 s (36 k-points) and 27 s (144 k-points) on 4 vCPUs (Intel Xeon).", "r²SCAN single point with band energies (10 atoms, 84 k-points, bands at 133 k-points): 9 s on 16 vCPUs (AMD EPYC).", "r²SCAN single point with band energies, 2 runs (10 atoms, 84 k-points): 20 s (bands at 15 k-points) and 49 s (bands at 29 k-points) on 4 vCPUs (Intel Xeon).", "r²SCAN+SOC single point with band energies (10 atoms, 60 k-points, with a search for the band edges over many further k-points): 1.8 min on 16 vCPUs (Intel Xeon).", "Together these used 38 vCPU-minutes."]}}